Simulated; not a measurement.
{"formula": "GaV2O6", "space_group": "Cm", "property": "surface energy and band edges", "of": {"face": "(1 0 -1)", "terminations": ["O, with O at 0.10 Å and V at 0.78 Å beneath it as cut", "O, with O at 0.21 Å and V at 0.85 Å beneath it as cut"]}, "method": {"name": "r²SCAN+U (U = 1 eV on V) on a slab, with HSE06 for the band edges that are marked so", "program": "dft"}, "notes": ["The cut breaks 5.3 Ga–O (1.88 to 1.93 Å) and 5.3 V–O (2.05 to 2.08 Å) bonds per nm², for the two new faces together.", "The slab's two sides differ, so its energy and stress are their means, and any pair of numbers is in the order of the terminations.", "The slab is bare and stoichiometric. A learned potential (PET-OMat) chose its cut and starting positions, from which r²SCAN+U relaxed it, with its middle held.", "The remaining notes are on the crystal's structure and ground state.", "r²SCAN+U can choose the wrong magnetic order, or give one to a crystal that really has none.", "A U can give moments to a compound with one d electron that really has none, as it does the metal SrVO₃, and VO₂, whose ions really pair."], "caution": "Some of these results are doubtful; see the notes after them.", "values": {"mean_surface_energy_J_per_m2": null, "ionisation_energy_eV": null, "electron_affinity_eV": null}, "structure": {"cell": {"a": 9.725, "b": 3.319, "c": 6.968, "beta": 95.01}, "sites": [["Ga", "2a", 0, 0, 0], ["V", "2a", 0.2427, 0, 0.6736], ["V", "2a", 0.7269, 0, 0.294], ["O", "2a", 0.091, 0, 0.765], ["O", "2a", 0.1722, 0, 0.3825], ["O", "2a", 0.3675, 0, 0.8583], ["O", "2a", 0.5891, 0, 0.0893], ["O", "2a", 0.7855, 0, 0.5844], ["O", "2a", 0.8737, 0, 0.1889]], "relaxed_in": "r²SCAN+U (U = 1 eV on V)", "starting_structure": "a calculated one from the Alexandria database", "slab": {"atoms": 54, "thickness_A": 17.7, "surface_cell": {"a": 3.32, "b": 11.46, "gamma": 90.0}}}, "ground_state": {"method": "r²SCAN+U", "program": "dft", "energy_above_hull_meV_per_atom": 79, "magnetic_order": "ferromagnetic", "kind_of_order_is_decided_in_this_method": false}, "notes_on_the_results": {"notes": ["Those differ slightly, which adds to the error of any difference between the runs, and can by itself fail a check.", "The slab, or the cell that it's set against, may not have kept the crystal's state of spins and orbitals, since the slab has under a quarter of that cell's gap. So its figures are unreliable, and none is given as a value.", "In the slab's middle, the orbitals that have a U started from the crystal's own filling. Near its faces they went on from a thinner slab's, which had started from that too. The free atoms were slightly shaken. Some or all of the outer V ions ended in another filling than the crystal's. The outer ions' other fillings weren't searched, and one may lie lower.", "The remaining notes are on the crystal's structure and ground state.", "The magnetic order is undecided, since the lowest states are too close to rank with confidence.", "The gap depends on the order: in r²SCAN+U and on the same k-points, another state, with opposed spins and no net moment, has a gap that is 0.08 eV wider."], "on_the_method": {"known_error": "None applies, since it gives no value."}}, "run_times": {"this_property": ["The learned potential PET-OMat, first guess at the structure, which DFT may not use (9 atoms): 14 s on 4 vCPUs (Intel Xeon).", "The learned potential PET-OMat, screening and relaxations of candidate slabs, 5 runs (at most 96 atoms): from 60 s (1 face) to 7.3 min (14 faces) on 16 vCPUs (AMD EPYC), summing to 16 min.", "r²SCAN+U single point, 18 runs (spin-polarised): from 13 s (9 atoms, 324 k-points) to 7.3 min (81 atoms, 18 k-points, cell with vacuum) on 16 vCPUs (AMD EPYC), summing to 37 min.", "r²SCAN+U relaxation in a fixed cell, 6 runs (spin-polarised): from 39 s (9 atoms, 315 k-points, 10 steps) to 23 min (99 atoms, 12 k-points, cell with vacuum, 13 steps) on 16 vCPUs (AMD EPYC), summing to 33 min.", "r²SCAN+U single point with band energies, 2 runs (spin-polarised, cell with vacuum): 2.2 min (54 atoms, 27 k-points, bands at 29 k-points) and 4.8 min (99 atoms, 15 k-points, bands at 17 k-points) on 16 vCPUs (AMD EPYC).", "r²SCAN+U single point with band energies, 2 runs (9 atoms, bands at 1 k-point, spin-polarised): 10 s (60 k-points) and 18 s (162 k-points) on 4 vCPUs (AMD EPYC).", "HSE06 single point with band energies (9 atoms, 60 k-points, bands at 5 k-points, spin-polarised): 30 s on 16 vCPUs (AMD EPYC).", "HSE06 single point, unfinished (63 atoms, 6 k-points, spin-polarised, cell with vacuum): 5.0 h on 16 vCPUs (AMD EPYC).", "HSE06 single point (36 atoms, 10 k-points, spin-polarised, cell with vacuum): 67 min on 16 vCPUs (AMD EPYC).", "r²SCAN+U single point (81 atoms, 68 k-points, spin-polarised, cell with vacuum): 81 min on 32 vCPUs (Intel Xeon).", "Together these used 166 vCPU-hours.", "These runs were for 4 cuts of its faces together."]}}